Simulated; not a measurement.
{"formula": "SiSeS", "space_group": "C2/m", "property": "relaxed structure and formation energy", "method": {"name": "r²SCAN+rVV10", "program": "dft", "known_error": "On crystals of molecules or chains in our tests, it missed measured formation enthalpies by 0.07 eV per atom and volumes by 3% on average. Its competing phases and elements may have used one too. Put on one zero, their energies agreed within 0.13 meV per atom in nine of ten, but about one magnetic run in fifty ended in another state."}, "notes": ["A learned potential took the relaxation's first steps, and DFT finished it. No distortion of lower symmetry was looked for, except any that an order of spins or orbitals brings, so the crystal may be unstable against one.", "The hull is built from a list of measured and predicted phases of these elements, in the same method. Most of those were relaxed by a learned potential and then loosely by DFT, which in a few left the potential's cell as it was.", "The formation energy is relative to diamond Si, trigonal Se and orthorhombic S₈.", "Our list of phases has no other structure of this formula, so none was compared.", "The gap in r²SCAN+rVV10 is typically 20 to 30% too narrow, by our tests."], "values": {"formation_energy_eV_per_atom": -0.614, "energy_above_hull_meV_per_atom": 15, "cohesive_energy_eV_per_atom": 4.15, "band_gap_eV": 2.49, "gap_is_direct": false, "least_direct_gap_eV": 2.85, "density_g_per_cm3": 2.93, "volume_Å3_per_atom": 26.26, "magnetic_order": "none", "dimensions_of_bonding": 1, "is_polar": false, "nearest_neighbours_Å": {"Si–S": 2.14, "Si–Se": 2.28}, "neighbours": {"Si": "2 S at 2.14 Å and 2 Se at 2.28 Å [SiS₂Se₂ tetrahedron, angles 99 to 116°]", "Se": "2 Si at 2.28 Å (79° apart)", "S": "2 Si at 2.14 Å (81° apart)"}, "shortest_distances_of_other_pairs_Å": {"Si–Si": 2.77}, "lowest_mixture_of_other_formulas": [{"formula": "SiS2", "space_group": "P2_1/c", "share_of_atoms": 0.5, "formation_energy_eV_per_atom": -0.753, "structure_is_from": "the Materials Project"}, {"formula": "SiSe2", "space_group": "P2_1/c", "share_of_atoms": 0.5, "formation_energy_eV_per_atom": -0.504, "structure_is_by_analogy": true}], "energy_above_that_mixture_meV_per_atom": 15}, "measured": ["Measured on SiSSe (phase not stated): density 2.67 g/cm³ (orthorhombic, shock-synthesised, X-ray density).", "Measured on SiSSe (phase not stated): density 2.63 g/cm³ (orthorhombic, shock-synthesised)."], "structure": {"cell": {"a": 11.296, "b": 5.684, "c": 5.688, "beta": 120.38}, "sites": [["Si", "4g", 0, 0.2439, 0], ["Se", "4i", 0.3734, 0, 0.6543], ["S", "4i", 0.1137, 0, 0.9046]], "relaxed_in": "r²SCAN+rVV10", "before_relaxation": {"source": "a calculated one from the Open Quantum Materials Database", "space_group": "C2/m", "cell": {"a": 11.824, "b": 5.747, "c": 5.959, "beta": 119.94}, "sites": [["Si", "4g", 0, 0.2438, 0], ["Se", "4i", 0.38, 0, 0.6683], ["S", "4i", 0.112, 0, 0.9151]]}}, "notes_on_the_results": {"notes": ["Through its 2 Se and 2 S, Si shares edges with 2 Si.", "The strongest bonds, judged by their lengths, form chains, and the shortest contact between those is Se–Se at 3.74 Å.", "The SiS₂ in the mixture lies 7 meV per atom below a measured form, which is in space group Ibam (COD 1010272).", "The SiSe₂ in the mixture lies 15 meV per atom below a measured form, which is in space group Ibam (COD 2107125).", "No moments survive from a start with parallel spins.", "The band gap is indirect, from a point near k = (0.47, 0, −0.57) to a point near k = (1, 0.14, 0). The least direct gap lies at the zone-boundary point k = (1, 0, 0). Here k is in the reciprocal axes of the conventional cell."]}, "run_times": {"relaxation_and_ground_state": ["The learned potential PET-MAD, first guess at the structure, which DFT may not use (6 atoms): 14 s on 4 vCPUs (AMD EPYC).", "r²SCAN+rVV10 single point (6 atoms, 60 k-points, spin-polarised): 12 s on 4 vCPUs (AMD EPYC).", "r²SCAN+rVV10 relaxation (6 atoms, 60 k-points, 9 steps): 11 s on 4 vCPUs (AMD EPYC).", "r²SCAN+rVV10 relaxation (6 atoms, 245 k-points, 2 steps): 5 s on 16 vCPUs (AMD EPYC).", "r²SCAN+rVV10 single point with band energies, 3 runs (6 atoms, 60 k-points): from 4 s (bands at 15 k-points) to 9 s (bands at 118 k-points) on 4 vCPUs (AMD EPYC), summing to 17 s.", "Together these used 4.9 vCPU-minutes."]}}